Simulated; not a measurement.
{"material": "amorphous SiO₂/largely crystalline HfO₂ with an oxide layer of 75% Gd and 25% Dy", "family": "dipole layers between amorphous silica and largely crystalline hafnia", "design": {"dopant": "Dy", "codopant": "Gd", "share": 75}, "added_cations_1e14_per_cm2": {"Dy": 1.81, "Gd": 5.44}, "method": "Learned potentials made this structure. NEP89 quenched the two films, and PET-MAD relaxed them, and then, with every mass set to 25 u, melted the middle of the stack at 5000 K, held it at 3200 K for 4.5 ps, cooled it to 1400 K in 9 ps and then to 100 K, and relaxed it. r²SCAN in VASP at 420 eV (PAW, Γ point, dipole correction) then relaxed it for up to 12 steps, towards 0.12 eV/Å. Atoms tagged 0 stayed where the potentials put them, and those tagged 2 moved as one body. A threshold shift is the vacuum step of a blank, which is the same stack with a layer of HfO₂, less this stack's. The learned potential is poor for open 4f shells, so it melted Y in place of Dy, and only the DFT relaxation tells the two apart. There Dy is trivalent, with its 4f electrons held in the core, so their levels are left out of the gap. The learned potential is poor for open 4f shells, so it melted Y in place of Gd, and only the DFT relaxation tells the two apart. There Gd is trivalent, with its 4f electrons held in the core, so their levels are left out of the gap. Our DFT code has no PAW file of Eu, Gd or Yb with 4f in the core, so VASP calculated these cells. The undoped ones are our DFT code's.", "check_against_measurements": "This method missed its check: for six elements, differences between mean shifts were 0.32 V off, where 0.25 was allowed and predicting no change gives 0.44. That supports a large change's direction, and not its size. The other quantities are unchecked. Measured with Dy alone, in other stacks: about −0.25 V from a 1 nm cap, of which an unknown share reached the interface (Van Elshocht et al., Journal of Vacuum Science and Technology B 27, 209, 2009). Measured with Gd alone, in other stacks: about −0.35 V from a cap of unknown dose, though +0.11 V without the gate's silicon overlayer (Caraveo-Frescas et al., Applied Physics Letters, 2012).", "limits": "There is no silicon channel, gate metal or fixed charge, and the layer was put at the interface by hand. The potentials have no explicit long-range electrostatics. PET-MAD's energies favour large dipoles more than r²SCAN's do, so it probably exaggerates differences between layers. The slab's free faces can set its gap. The melt's height is fixed by an assumed volume for each oxide, which the added thickness mostly repeats.", "note": "This is one small glass. Its step scatters from glass to glass by 0.6 to 1.2 V, depending on the layer, so only the mean of many is a prediction. A state's shares are of its weight inside VASP's PAW spheres, and another division would give other shares.", "caution": "Some of these results are doubtful; see the notes after them.", "zero_of_the_shifts": "The blank only adds HfO₂ to HfO₂, which should shift nothing, yet its vacuum step lies 0.26 ± 0.05 V from that of the stack with no layer, for an unknown cause. So the zero of these shifts is unsure by about that much, and those from the blank were mostly more negative than the measured ones.", "threshold_shift_of_all_cells_V": {"mean": -0.475, "standard_error": 0.069, "cells": 128, "mean_from_the_stack_with_no_layer": -0.21}, "r2SCAN": {"vacuum_step_hafnia_less_silica_eV": 0.271, "slab_gap_eV": 3.411, "highest_filled_state_shares": {"O": 0.94, "Si": 0.0, "Hf": 0.06, "Gd": 0.0, "Dy": 0.0}, "lowest_empty_state_shares": {"O": 0.55, "Si": 0.39, "Hf": 0.0, "Gd": 0.01, "Dy": 0.05}, "threshold_shift_V": -1.239, "largest_force_left_eV_per_angstrom": 0.196, "dopants": {"Dy": {"effective_coordination_number": 5.05, "oxygen_bond_angstrom": 2.244, "share_of_its_oxygens_on_Si": 0.7, "share_of_its_oxygens_on_Hf": 0.3}, "Gd": {"effective_coordination_number": 5.06, "oxygen_bond_angstrom": 2.3, "share_of_its_oxygens_on_Si": 0.39, "share_of_its_oxygens_on_Hf": 0.74}}, "Si_O_Si_bridges": 41, "oxygens_on_one_Si": 13, "O_O_bonds": 0}, "structure_from_the_learned_potentials": {"cell_angstrom": [10.5, 10.5, 30.0], "elements": "O O O Si O O Si O O Si Si Si O O Si Si O Si O Si O Si Si Si O O Si O Si O O O Si Si O O Si O O Si O O Si O O O O O O O O O O Si O Si Si O O Si O O O O O O O O Si O O O O Hf Hf O O O O O O O O Hf Hf O O Hf O O O Hf O O O O Hf Hf O O O O Hf O Hf O O O Hf O Hf Hf O O O O O Hf Hf Hf O O O Hf Hf O O Hf O Hf O O O Hf O Hf O O O O Hf O Hf O O O O Gd O O Gd Gd Dy O O Gd Gd O Dy O O O Gd O", "tags": "01101111001111000100001000001101110101111011110100001100111001111000101021211221222121121211111111222211122221221211122112212211122222112112221111111111111111111111", "positions_angstrom": [[9.99, 1.163, 5.666], [7.522, 1.019, 11.502], [3.178, 0.47, 11.939], [6.334, 0.602, 7.455], [10.466, 8.303, 9.548], [7.048, 7.204, 12.68], [1.34, 2.549, 14.938], [0.724, 9.918, 11.37], [8.33, 4.993, 8.158], [7.31, 4.896, 9.422], [0.833, 2.195, 9.389], [4.633, 8.679, 10.212], [8.481, 9.375, 10.844], [0.231, 2.743, 10.698], [10.016, 8.405, 8.046], [2.273, 7.023, 7.276], [2.165, 5.665, 6.378], [6.112, 6.6, 11.527], [5.89, 4.426, 8.742], [10.462, 2.546, 6.455], [2.137, 4.033, 8.447], [7.879, 7.685, 6.232], [4.082, 4.438, 12.11], [8.198, 4.75, 6.541], [9.816, 9.944, 7.545], [5.176, 10.099, 6.903], [4.969, 8.501, 7.125], [7.59, 0.715, 6.437], [3.62, 1.594, 13.039], [6.986, 6.296, 10.192], [8.616, 7.689, 7.67], [5.539, 5.191, 12.196], [0.051, 6.055, 12.055], [10.019, 8.85, 10.972], [2.608, 6.528, 8.801], [7.832, 3.77, 10.379], [9.007, 10.452, 6.22], [2.175, 3.507, 18.654], [3.381, 4.779, 10.682], [7.198, 10.379, 10.44], [3.101, 9.23, 10.161], [3.49, 7.952, 6.681], [1.87, 5.269, 14.204], [0.034, 1.59, 14.963], [9.454, 9.392, 14.377], [5.62, 1.806, 17.028], [8.546, 9.016, 5.469], [9.961, 7.56, 11.902], [6.987, 0.029, 8.82], [0.841, 7.789, 7.325], [8.214, 6.169, 5.698], [1.482, 3.083, 6.094], [0.207, 0.116, 19.818], [6.141, 7.514, 16.105], [6.249, 7.796, 6.387], [5.566, 3.624, 7.343], [2.196, 5.261, 9.72], [5.78, 9.659, 10.865], [1.892, 1.003, 9.577], [2.477, 4.132, 6.862], [10.492, 2.224, 8.037], [2.186, 1.864, 13.708], [3.193, 4.92, 13.349], [4.736, 7.388, 11.175], [6.101, 8.732, 17.246], [5.664, 2.043, 7.656], [4.088, 3.887, 6.715], [4.992, 8.235, 8.714], [2.198, 10.41, 10.802], [6.736, 4.058, 6.294], [0.892, 5.57, 10.671], [9.41, 3.754, 6.111], [3.574, 0.382, 22.518], [0.869, 1.975, 18.711], [2.162, 5.639, 23.002], [6.051, 8.548, 14.827], [2.653, 9.155, 20.741], [8.782, 2.14, 24.482], [8.784, 9.136, 24.483], [5.335, 7.749, 20.141], [1.046, 0.389, 22.717], [6.298, 3.89, 22.718], [0.724, 9.14, 24.529], [6.274, 1.902, 18.938], [10.078, 0.388, 24.11], [2.349, 5.676, 20.948], [7.947, 7.424, 18.715], [2.162, 9.138, 23.003], [5.374, 0.047, 19.511], [8.783, 5.64, 24.485], [9.975, 2.427, 20.199], [8.563, 3.893, 20.409], [7.378, 3.66, 18.735], [10.014, 2.977, 17.562], [5.145, 4.095, 15.355], [7.366, 6.435, 15.917], [3.546, 0.529, 20.328], [6.305, 2.599, 14.976], [8.826, 7.383, 22.525], [3.532, 9.136, 24.476], [8.826, 0.384, 22.526], [0.724, 2.14, 24.53], [1.162, 9.258, 18.632], [4.657, 2.486, 19.945], [3.477, 7.23, 20.215], [6.298, 0.391, 22.717], [3.573, 3.886, 22.519], [1.045, 3.889, 22.714], [4.826, 7.389, 24.104], [0.254, 0.278, 17.294], [7.414, 9.14, 23.01], [2.16, 2.14, 23.002], [7.9, 0.55, 18.632], [5.972, 2.139, 24.531], [2.936, 8.023, 18.404], [7.945, 3.428, 15.864], [7.47, 2.074, 20.86], [4.825, 0.388, 24.103], [10.078, 3.888, 24.108], [2.86, 7.627, 16.47], [2.267, 2.081, 20.868], [1.047, 7.388, 22.716], [6.299, 7.39, 22.719], [3.229, 3.95, 20.26], [4.826, 3.888, 24.103], [5.972, 5.638, 24.531], [7.942, 9.18, 20.783], [6.597, 8.859, 19.225], [4.724, 6.747, 16.341], [7.412, 2.14, 23.009], [3.531, 2.137, 24.473], [3.533, 5.64, 24.474], [0.726, 5.638, 24.529], [10.078, 7.388, 24.108], [9.615, 5.266, 19.371], [9.054, 7.074, 20.264], [3.575, 7.384, 22.518], [4.03, 5.351, 19.029], [0.951, 8.279, 16.758], [8.823, 3.887, 22.526], [7.413, 5.64, 23.011], [5.972, 9.141, 24.53], [8.936, 0.565, 20.43], [0.236, 7.911, 19.71], [7.22, 3.312, 13.348], [2.287, 5.785, 15.685], [7.176, 0.646, 15.112], [3.684, 4.295, 16.95], [4.23, 2.843, 12.194], [1.084, 6.342, 13.295], [0.776, 9.917, 15.287], [5.102, 10.344, 15.937], [7.46, 5.368, 13.914], [7.677, 5.629, 20.992], [2.504, 0.47, 18.647], [8.923, 1.411, 16.522], [7.589, 9.501, 13.584], [9.362, 5.07, 12.537], [8.776, 2.845, 11.898], [3.125, 9.322, 15.52], [2.315, 2.68, 16.187], [0.868, 4.016, 14.385], [8.643, 4.837, 17.395], [4.743, 1.181, 14.119]]}, "structure_after_r2SCAN": {"cell_angstrom": [10.5, 10.5, 30.0], "elements": "O O O Si O O Si O O Si Si Si O O Si Si O Si O Si O Si Si Si O O Si O Si O O O Si Si O O Si O O Si O O Si O O O O O O O O O O Si O Si Si O O Si O O O O O O O O Si O O O O Hf Hf O O O O O O O O Hf Hf O O Hf O O O Hf O O O O Hf Hf O O O O Hf O Hf O O O Hf O Hf Hf O O O O O Hf Hf Hf O O O Hf Hf O O Hf O Hf O O O Hf O Hf O O O O Hf O Hf O O O O Gd O O Gd Gd Dy O O Gd Gd O Dy O O O Gd O", "tags": "01101111001111000100001000001101110101111011110100001100111001111000101021211221222121121211111111222211122221221211122112212211122222112112221111111111111111111111", "positions_angstrom": [[9.99, 1.163, 5.666], [7.532, 1.02, 11.467], [3.244, 0.379, 11.892], [6.334, 0.602, 7.455], [10.455, 8.318, 9.548], [6.992, 7.139, 12.708], [1.422, 2.482, 14.828], [0.727, 9.891, 11.376], [8.33, 4.993, 8.158], [7.31, 4.896, 9.422], [0.834, 2.163, 9.391], [4.621, 8.652, 10.216], [8.468, 9.347, 10.835], [0.25, 2.728, 10.696], [10.016, 8.405, 8.046], [2.273, 7.023, 7.276], [2.165, 5.665, 6.378], [6.102, 6.563, 11.517], [5.89, 4.426, 8.742], [10.462, 2.546, 6.455], [2.137, 4.033, 8.447], [7.879, 7.685, 6.232], [4.088, 4.347, 12.041], [8.198, 4.75, 6.541], [9.816, 9.944, 7.545], [5.176, 10.099, 6.903], [4.969, 8.501, 7.125], [7.59, 0.715, 6.437], [3.666, 1.535, 12.967], [6.987, 6.301, 10.177], [8.616, 7.689, 7.67], [5.531, 5.121, 12.114], [0.022, 6.014, 12.039], [10.006, 8.831, 10.988], [2.608, 6.528, 8.801], [7.839, 3.768, 10.369], [9.007, 10.452, 6.22], [2.369, 3.34, 18.529], [3.368, 4.73, 10.64], [7.192, 10.363, 10.44], [3.08, 9.175, 10.131], [3.49, 7.952, 6.681], [1.88, 5.181, 14.139], [0.142, 1.504, 14.934], [9.41, 9.409, 14.335], [5.527, 2.019, 17.008], [8.546, 9.016, 5.469], [9.959, 7.534, 11.899], [6.987, 0.029, 8.82], [0.841, 7.789, 7.325], [8.214, 6.169, 5.698], [1.482, 3.083, 6.094], [0.31, 0.012, 19.75], [6.108, 7.461, 16.06], [6.249, 7.796, 6.387], [5.566, 3.624, 7.343], [2.18, 5.255, 9.712], [5.774, 9.634, 10.857], [1.889, 0.968, 9.573], [2.477, 4.132, 6.862], [10.492, 2.224, 8.037], [2.195, 1.844, 13.529], [3.193, 4.79, 13.288], [4.724, 7.353, 11.163], [6.116, 8.652, 17.206], [5.664, 2.043, 7.656], [4.088, 3.887, 6.715], [4.992, 8.235, 8.714], [2.2, 10.363, 10.79], [6.736, 4.058, 6.294], [0.869, 5.565, 10.636], [9.41, 3.754, 6.111], [3.68, 0.259, 22.396], [0.999, 1.863, 18.672], [2.268, 5.515, 22.881], [5.945, 8.513, 14.811], [2.74, 9.039, 20.625], [8.889, 2.017, 24.361], [8.891, 9.013, 24.362], [5.42, 7.724, 20.053], [1.153, 0.266, 22.596], [6.404, 3.767, 22.596], [0.831, 9.016, 24.408], [6.356, 1.853, 18.893], [10.184, 0.265, 23.988], [2.459, 5.543, 20.831], [8.002, 7.314, 18.623], [2.269, 9.015, 22.882], [5.43, -0.026, 19.265], [8.89, 5.517, 24.363], [10.075, 2.304, 20.129], [8.691, 3.785, 20.306], [7.498, 3.558, 18.65], [10.163, 2.891, 17.533], [5.397, 4.193, 15.091], [7.351, 6.407, 15.887], [3.658, 0.413, 20.227], [6.366, 2.489, 14.951], [8.932, 7.26, 22.404], [3.639, 9.013, 24.354], [8.932, 0.261, 22.405], [0.83, 2.016, 24.409], [1.251, 9.145, 18.599], [4.787, 2.343, 19.979], [3.596, 7.104, 20.136], [6.405, 0.268, 22.596], [3.679, 3.763, 22.398], [1.151, 3.765, 22.593], [4.932, 7.265, 23.983], [0.368, 0.188, 17.26], [7.52, 9.016, 22.889], [2.267, 2.017, 22.881], [7.954, 0.466, 18.556], [6.078, 2.016, 24.41], [2.974, 7.848, 18.346], [7.992, 3.34, 15.829], [7.57, 1.967, 20.751], [4.932, 0.264, 23.982], [10.184, 3.765, 23.987], [2.855, 7.504, 16.416], [2.357, 1.949, 20.736], [1.154, 7.265, 22.595], [6.405, 7.267, 22.598], [3.356, 3.827, 20.166], [4.932, 3.765, 23.982], [6.079, 5.515, 24.41], [8.04, 9.076, 20.681], [6.703, 8.788, 19.135], [4.728, 6.638, 16.329], [7.519, 2.017, 22.888], [3.637, 2.014, 24.352], [3.639, 5.517, 24.353], [0.832, 5.514, 24.408], [10.184, 7.265, 23.987], [9.719, 5.188, 19.304], [9.114, 6.975, 20.183], [3.681, 7.261, 22.397], [4.225, 5.21, 18.994], [0.983, 8.17, 16.734], [8.929, 3.764, 22.405], [7.52, 5.516, 22.89], [6.079, 9.018, 24.409], [9.036, 0.465, 20.335], [0.283, 7.814, 19.644], [7.255, 3.171, 13.335], [2.341, 5.697, 15.6], [7.117, 0.565, 15.214], [3.923, 4.176, 16.855], [4.29, 2.756, 12.086], [1.107, 6.277, 13.244], [0.807, 9.809, 15.226], [5.017, 10.338, 16.07], [7.209, 5.245, 13.977], [7.768, 5.502, 20.88], [2.629, 0.34, 18.545], [9.017, 1.336, 16.507], [7.505, 9.465, 13.58], [9.344, 5.024, 12.494], [8.797, 2.845, 11.9], [3.138, 9.212, 15.498], [2.52, 2.645, 15.97], [0.862, 3.942, 14.332], [8.718, 4.832, 17.314], [4.746, 1.139, 14.103]]}, "notes_on_the_results": {"known_limit": "Where our DFT code holds a lanthanide's 4f shell in the core, it uses pslibrary's PAW files with an added f projector. That projector was set by agreement with VASP, so a repeat in VASP isn't wholly independent. "}, "run_times": ["melt and quench of 2 cells with the learned potential PET-MAD, 64 runs (164 atoms): 1,963 to 4,196 s each on 4 vCPUs (AMD EPYC, Intel Xeon).", "r²SCAN relaxation in VASP, 128 runs (164 atoms): 984 to 3,728 s each on 16 vCPUs (AMD EPYC, Intel Xeon).", "HSE06 single point in VASP, 4 runs (164 atoms): 1,331 to 1,927 s each on 16 vCPUs (AMD EPYC, Intel Xeon)."]}